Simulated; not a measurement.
{"material": "Fm-3m YSb(100) on Pnma GeSe(100)", "family": "metals on semiconductors and insulators", "design": {"substrate": "GeSe", "film": "YSb", "fit": 1}, "method": "One abrupt interface between two stoichiometric slabs in vacuum, at 0 K, with the film strained to the substrate. Indices are on the axes of each space group's standard setting. Each crystal was relaxed beforehand in r²SCAN+rVV10 in VASP. The learned potential PET-MAD ranked its faces and endings, and with D3 chose the arrangement, and but for magnetic metals and some other magnets set the film's thinning and inner displacements and each slab's far face, which DFT holds as they are. r²SCAN+rVV10 in our DFT code (PAW, 480 eV, dipole correction) relaxed up to 6 Å on each side of the interface, and the same atoms of each slab alone, for up to three pairs of endings. The values are those of the pair with the highest work of separation less the cost of its two cuts, which is the potential's less what the bare slabs gain in DFT. Band edges are those of the unstrained bulk crystals in HSE06, plus any spin–orbit shift from r²SCAN in VASP, lined up by the atoms' potentials in each slab's middle, and followed to the interface along any field there.", "check_against_measurements": {"summary": "The barriers were compared with published measurements on 249 pairs, whatever face was measured and with a pair's two barriers related by its measured gap, and were 0.45 eV off for electrons and 0.53 for holes (root mean square), with the largest misses on wide gaps. Their differences between two substrates under one metal beat predicting none, though for electrons only narrowly without the gaps of over 5 eV, but those between two metals on one substrate didn't: they were 0.44 eV off against 0.38, though 70% of those measured at 0.2 eV or more had the right sign. The works were compared with those of 62 pairs, mostly from liquid drops on ceramics or glass and then raised by 28% (the median by which the solid metals' calculated surface energies exceed their liquids' measured surface tensions), and were 0.76 J/m² too high on average, most of all on nitrides, SiC and diamond, and their differences were worse than predicting none (1.04 against 0.54 J/m²). The dipole is unchecked. Where two metals' barriers were calculated to differ by 0.65 eV or more, the measured difference was typically a third of that, so a ranking of metals is the calculation's, and may not hold in real contacts. The 25 electron barriers that were calculated at 0.6 eV or less, with 1.5 eV or more for holes, were 0.5 eV too low on average. About a fifth of the library was added after this comparison: most of its magnets, ordered alloys and semimetals, every crystal of over 24 atoms, and those with Pr, Nd or a noble gas. Eleven electron barriers with those metals, seven of them Cr's, were then 0.77 eV off, or 0.43 without Cr on BN, which was 2.2 eV too low. Three more were stopped unfinished.", "properties": {"electron barrier": {"bar": "missed, with an error in a change of substrate of 0.63 eV, against a bar of 0.40 and 1.31 for predicting no change", "least_change_taken_as_resolved": "0.65 eV"}, "hole barrier": {"bar": "missed, with an error in a change of substrate of 0.80 eV, against a bar of 0.40 and 1.71 for predicting no change", "least_change_taken_as_resolved": "0.8 eV"}}, "failed": {"a barrier's change between two metals on one substrate": "an error of 0.44 eV, against a bar of 0.40 and 0.38 for predicting no change", "work of separation": "an error in a change of 1.04 J/m², against a bar of 0.45 and 0.54 for predicting no change"}}, "known_limit": "Against measurements of liquid metals on crystals with a gap, this method's works of separation did worse than predicting no change. They are those of ideal, clean faces, and can be many times the measured ones, above all on diamond, SiC and nitrides.", "warnings": ["Nothing tests how far the two crystals would react in time, or whether this interface could be grown. Other faces, endings or oxygen contents can give very different values."], "caution": "Some of these results are doubtful; see the notes after them.", "substrate": {"formula": "GeSe", "space_group": "Pnma", "lattice_lengths_A": [10.904, 3.785, 4.571], "face": "(100)", "cells_in_the_ending": 1, "outer_planes_before_relaxing": "GeSe, GeSe at 2.6 Å", "on_the_relaxed_bare_face": "each element's outermost atom lies at a depth of 0.0 Å for Ge and 0.2 Å for Se", "hse06_gap_eV": 1.33, "r2scan_rvv10_gap_without_spin_orbit_coupling_eV": 1.04, "spin_orbit_coupling_included": true, "bare_ionisation_energy_eV": 4.96, "bare_electron_affinity_eV": 3.63}, "film": {"formula": "YSb", "space_group": "Fm-3m", "lattice_lengths_A": [6.192, 6.192, 6.192], "face": "(100)", "cells_in_the_ending": 1, "outer_planes_before_relaxing": "YSb, YSb at 3.1 Å", "on_the_relaxed_bare_face": "each element's outermost atom lies at a depth of 0.0 Å for Sb and 0.2 Å for Y", "note": "The lattice lengths are the unstrained crystal's, and the bare levels the strained film's.", "bare_work_function_eV": 4.11}, "fit": "5 cells of YSb(100) on 6 of GeSe(100), with [011] along [001], in 103.8 Å² and 160 atoms; the film is strained by +4.4% and +3.7% in the plane and −1.1% along its normal", "values": {"electron_barrier_eV": 0.82, "hole_barrier_eV": 0.52, "work_of_separation_J_per_m2": 0.67, "shortest_distance_across_A": 2.83, "interface_dipole_eV": -0.34}, "standard_errors": {"electron_barrier_eV": 0.06, "hole_barrier_eV": 0.06, "interface_dipole_eV": 0.06}, "definitions": {"electron_barrier_eV": "The substrate's conduction edge less the Fermi level.", "hole_barrier_eV": "The Fermi level less the substrate's valence edge.", "work_of_separation_J_per_m2": "The energy to part the interface into two relaxed slabs, with the film still strained.", "shortest_distance_across_A": "The shortest distance between an atom of the substrate and one of the film.", "interface_dipole_eV": "How far joining raises the film's levels against the substrate's, from where a common vacuum level puts them.", "standard_errors": "Rough allowances for tied endings, a field in a slab, charge in r²SCAN's bands or a semimetal's gap on the k-mesh. They aren't statistical, and leave out the method's own error."}, "search": ["the learned potential PET-MAD, with D3's dispersion, relaxed 32 placings, and has a work of separation of 0.66 J/m² for this one", "GeSe ends, before relaxing and in one cell of its face, in GeSe, GeSe at 2.6 Å", "YSb ends, before relaxing and in one cell of its face, in YSb, YSb at 3.1 Å"], "other_endings": [], "bonding": "shortest distance across 2.83 Å (Sb–Ge, the film's atom first); contacts within 1.17 times their covalent radii and 0.7 Å of both atoms' shortest: Sb–Ge 2.9 per nm² at 2.83–2.97 Å, Y–Se 4.8 per nm² at 2.92–3.46 Å, Y–Ge 1.0 per nm² at 3.58 Å", "structure": {"cell_A": [[0.0, 4.571, 0.0], [-22.713, 0.0, 0.0], [0.0, 0.0, 50.4]], "symbols": "Ge Se Se Ge Ge Se Se Ge Ge Se Se Ge Ge Se Se Ge Ge Se Se Ge Ge Se Se Ge Ge Se Se Ge Ge Se Se Ge Ge Se Se Ge Ge Se Se Ge Ge Se Se Ge Ge Se Se Ge Ge Se Se Ge Ge Se Se Ge Ge Se Se Ge Ge Se Se Ge Ge Se Se Ge Ge Se Se Ge Ge Se Se Ge Ge Se Se Ge Ge Se Se Ge Ge Se Se Ge Ge Se Se Ge Ge Se Se Ge Ge Se Se Ge Ge Se Se Ge Ge Se Se Ge Ge Se Se Ge Ge Se Se Ge Ge Se Se Ge Y Sb Y Sb Y Sb Y Sb Y Sb Y Sb Y Sb Y Sb Y Sb Y Sb Y Sb Y Sb Y Sb Y Sb Y Sb Y Sb Y Sb Y Sb Y Sb Y Sb", "substrate_atoms": 120, "positions_from_the_learned_potential_A": [[-16.09, 2.82, 6.71], [-17.98, 4.54, 6.92], [-16.09, 2.26, 9.18], [-17.98, 0.55, 9.39], [-16.09, 4.04, 12.22], [-17.98, 2.34, 12.49], [-16.09, 0.05, 14.72], [-17.98, 1.75, 14.99], [-16.09, 2.82, 17.67], [-17.98, 4.52, 17.94], [-16.09, 2.23, 20.17], [-17.98, 0.53, 20.44], [-16.09, 4.04, 23.13], [-17.98, 2.34, 23.39], [-16.09, 0.05, 25.62], [-17.98, 1.75, 25.89], [-16.13, 3.06, 28.72], [-17.96, 0.23, 28.88], [-15.97, 2.45, 31.35], [-17.89, 0.72, 31.58], [-12.31, 2.82, 6.71], [-14.2, 4.54, 6.92], [-12.3, 2.26, 9.18], [-14.2, 0.55, 9.39], [-12.3, 4.04, 12.22], [-14.2, 2.34, 12.49], [-12.3, 0.05, 14.72], [-14.2, 1.75, 14.99], [-12.3, 2.82, 17.67], [-14.2, 4.52, 17.94], [-12.3, 2.23, 20.17], [-14.2, 0.53, 20.44], [-12.3, 4.04, 23.13], [-14.2, 2.34, 23.39], [-12.3, 0.05, 25.62], [-14.2, 1.75, 25.89], [-12.32, 2.97, 28.62], [-14.19, 0.14, 28.91], [-12.29, 2.35, 31.17], [-14.15, 0.63, 31.42], [-8.52, 2.82, 6.71], [-10.41, 4.54, 6.92], [-8.52, 2.26, 9.18], [-10.41, 0.55, 9.39], [-8.52, 4.04, 12.22], [-10.41, 2.34, 12.49], [-8.52, 0.05, 14.72], [-10.41, 1.75, 14.99], [-8.52, 2.82, 17.67], [-10.41, 4.52, 17.94], [-8.52, 2.23, 20.17], [-10.41, 0.53, 20.44], [-8.52, 4.04, 23.13], [-10.41, 2.34, 23.39], [-8.52, 0.05, 25.62], [-10.41, 1.75, 25.89], [-8.49, 3.01, 28.67], [-10.42, 0.11, 28.91], [-8.59, 2.4, 31.25], [-10.43, 0.61, 31.4], [-4.74, 2.82, 6.71], [-6.63, 4.54, 6.92], [-4.73, 2.26, 9.18], [-6.63, 0.55, 9.39], [-4.73, 4.04, 12.22], [-6.62, 2.34, 12.49], [-4.73, 0.05, 14.72], [-6.62, 1.75, 14.99], [-4.73, 2.82, 17.67], [-6.62, 4.52, 17.94], [-4.73, 2.23, 20.17], [-6.62, 0.53, 20.44], [-4.73, 4.04, 23.13], [-6.62, 2.34, 23.39], [-4.73, 0.05, 25.62], [-6.62, 1.75, 25.89], [-4.71, 3.13, 28.77], [-6.64, 0.19, 28.9], [-4.85, 2.51, 31.48], [-6.71, 0.66, 31.5], [-0.95, 2.82, 6.71], [-2.84, 4.54, 6.92], [-0.95, 2.26, 9.18], [-2.84, 0.55, 9.39], [-0.95, 4.04, 12.22], [-2.84, 2.34, 12.49], [-0.95, 0.05, 14.72], [-2.84, 1.75, 14.99], [-0.95, 2.82, 17.67], [-2.84, 4.52, 17.94], [-0.95, 2.23, 20.17], [-2.84, 0.53, 20.44], [-0.95, 4.04, 23.13], [-2.84, 2.34, 23.39], [-0.95, 0.05, 25.62], [-2.84, 1.75, 25.89], [-0.94, 3.2, 28.76], [-2.85, 0.26, 28.88], [-0.97, 2.62, 31.6], [-2.89, 0.78, 31.64], [-19.88, 2.82, 6.71], [-21.77, 4.54, 6.92], [-19.88, 2.26, 9.18], [-21.77, 0.55, 9.39], [-19.87, 4.04, 12.22], [-21.77, 2.34, 12.49], [-19.87, 0.05, 14.72], [-21.77, 1.75, 14.99], [-19.87, 2.82, 17.67], [-21.77, 4.52, 17.94], [-19.87, 2.23, 20.17], [-21.77, 0.53, 20.44], [-19.87, 4.04, 23.13], [-21.77, 2.34, 23.39], [-19.87, 0.05, 25.62], [-21.77, 1.75, 25.89], [-19.89, 3.18, 28.75], [-21.76, 0.27, 28.88], [-19.76, 2.58, 31.56], [-21.73, 0.82, 31.68], [-7.92, 0.75, 43.48], [-10.19, 3.03, 43.69], [-10.18, 3.04, 40.58], [-7.91, 0.75, 40.52], [-7.91, 0.77, 37.46], [-10.18, 3.08, 37.45], [-10.18, 3.22, 34.34], [-7.89, 0.81, 34.42], [-3.37, 0.75, 43.48], [-5.64, 3.03, 43.69], [-5.64, 3.04, 40.58], [-3.37, 0.75, 40.52], [-3.37, 0.74, 37.5], [-5.63, 3.04, 37.5], [-5.62, 3.05, 34.42], [-3.35, 0.68, 34.49], [-21.54, 0.75, 43.48], [-1.1, 3.03, 43.69], [-1.1, 3.04, 40.58], [-21.54, 0.75, 40.52], [-21.54, 0.73, 37.52], [-1.1, 3.01, 37.55], [-1.1, 2.93, 34.51], [-21.57, 0.64, 34.52], [-17.0, 0.75, 43.48], [-19.27, 3.03, 43.69], [-19.26, 3.04, 40.58], [-17.0, 0.75, 40.52], [-16.99, 0.75, 37.47], [-19.28, 3.02, 37.53], [-19.32, 2.96, 34.48], [-17.05, 0.74, 34.43], [-12.46, 0.75, 43.48], [-14.73, 3.03, 43.69], [-14.72, 3.04, 40.58], [-12.46, 0.75, 40.52], [-12.46, 0.78, 37.45], [-14.74, 3.06, 37.44], [-14.73, 3.2, 34.32], [-12.46, 0.86, 34.41]], "relaxed_positions_A": [[-16.09, 2.82, 6.71], [-17.98, 4.54, 6.92], [-16.09, 2.26, 9.18], [-17.98, 0.55, 9.39], [-16.09, 4.04, 12.22], [-17.98, 2.34, 12.49], [-16.09, 0.05, 14.72], [-17.98, 1.75, 14.99], [-16.09, 2.82, 17.67], [-17.98, 4.52, 17.94], [-16.09, 2.23, 20.17], [-17.98, 0.53, 20.44], [-16.09, 4.04, 23.13], [-17.98, 2.34, 23.39], [-16.09, 0.05, 25.62], [-17.98, 1.75, 25.89], [-16.13, 3.06, 28.72], [-17.96, 0.22, 28.86], [-15.98, 2.48, 31.35], [-17.92, 0.77, 31.56], [-12.31, 2.82, 6.71], [-14.2, 4.54, 6.92], [-12.3, 2.26, 9.18], [-14.2, 0.55, 9.39], [-12.3, 4.04, 12.22], [-14.2, 2.34, 12.49], [-12.3, 0.05, 14.72], [-14.2, 1.75, 14.99], [-12.3, 2.82, 17.67], [-14.2, 4.52, 17.94], [-12.3, 2.23, 20.17], [-14.2, 0.53, 20.44], [-12.3, 4.04, 23.13], [-14.2, 2.34, 23.39], [-12.3, 0.05, 25.62], [-14.2, 1.75, 25.89], [-12.32, 2.98, 28.61], [-14.18, 0.15, 28.87], [-12.29, 2.37, 31.15], [-14.16, 0.64, 31.39], [-8.52, 2.82, 6.71], [-10.41, 4.54, 6.92], [-8.52, 2.26, 9.18], [-10.41, 0.55, 9.39], [-8.52, 4.04, 12.22], [-10.41, 2.34, 12.49], [-8.52, 0.05, 14.72], [-10.41, 1.75, 14.99], [-8.52, 2.82, 17.67], [-10.41, 4.52, 17.94], [-8.52, 2.23, 20.17], [-10.41, 0.53, 20.44], [-8.52, 4.04, 23.13], [-10.41, 2.34, 23.39], [-8.52, 0.05, 25.62], [-10.41, 1.75, 25.89], [-8.49, 3.02, 28.67], [-10.42, 0.12, 28.87], [-8.61, 2.43, 31.25], [-10.43, 0.62, 31.37], [-4.74, 2.82, 6.71], [-6.63, 4.54, 6.92], [-4.73, 2.26, 9.18], [-6.63, 0.55, 9.39], [-4.73, 4.04, 12.22], [-6.62, 2.34, 12.49], [-4.73, 0.05, 14.72], [-6.62, 1.75, 14.99], [-4.73, 2.82, 17.67], [-6.62, 4.52, 17.94], [-4.73, 2.23, 20.17], [-6.62, 0.53, 20.44], [-4.73, 4.04, 23.13], [-6.62, 2.34, 23.39], [-4.73, 0.05, 25.62], [-6.62, 1.75, 25.89], [-4.71, 3.13, 28.75], [-6.65, 0.19, 28.86], [-4.86, 2.57, 31.49], [-6.7, 0.71, 31.48], [-0.95, 2.82, 6.71], [-2.84, 4.54, 6.92], [-0.95, 2.26, 9.18], [-2.84, 0.55, 9.39], [-0.95, 4.04, 12.22], [-2.84, 2.34, 12.49], [-0.95, 0.05, 14.72], [-2.84, 1.75, 14.99], [-0.95, 2.82, 17.67], [-2.84, 4.52, 17.94], [-0.95, 2.23, 20.17], [-2.84, 0.53, 20.44], [-0.95, 4.04, 23.13], [-2.84, 2.34, 23.39], [-0.95, 0.05, 25.62], [-2.84, 1.75, 25.89], [-0.95, 3.19, 28.73], [-2.86, 0.25, 28.87], [-0.98, 2.68, 31.58], [-2.89, 0.87, 31.63], [-19.88, 2.82, 6.71], [-21.77, 4.54, 6.92], [-19.88, 2.26, 9.18], [-21.77, 0.55, 9.39], [-19.87, 4.04, 12.22], [-21.77, 2.34, 12.49], [-19.87, 0.05, 14.72], [-21.77, 1.75, 14.99], [-19.87, 2.82, 17.67], [-21.77, 4.52, 17.94], [-19.87, 2.23, 20.17], [-21.77, 0.53, 20.44], [-19.87, 4.04, 23.13], [-21.77, 2.34, 23.39], [-19.87, 0.05, 25.62], [-21.77, 1.75, 25.89], [-19.89, 3.17, 28.74], [-21.76, 0.26, 28.88], [-19.78, 2.63, 31.55], [-21.75, 0.91, 31.65], [-7.91, 0.73, 43.46], [-10.19, 3.01, 43.68], [-10.18, 3.01, 40.57], [-7.91, 0.73, 40.5], [-7.92, 0.73, 37.44], [-10.18, 3.03, 37.4], [-10.17, 3.11, 34.26], [-7.86, 0.69, 34.37], [-3.37, 0.73, 43.46], [-5.64, 3.01, 43.68], [-5.64, 3.01, 40.57], [-3.37, 0.73, 40.5], [-3.37, 0.71, 37.49], [-5.63, 3.0, 37.48], [-5.59, 2.93, 34.41], [-3.33, 0.6, 34.44], [-21.54, 0.73, 43.46], [-1.1, 3.01, 43.68], [-1.09, 3.01, 40.57], [-21.54, 0.73, 40.5], [-21.54, 0.71, 37.5], [-1.09, 2.99, 37.53], [-1.09, 2.84, 34.49], [-21.56, 0.58, 34.46], [-17.0, 0.73, 43.46], [-19.27, 3.01, 43.68], [-19.26, 3.01, 40.57], [-17.0, 0.73, 40.5], [-16.99, 0.72, 37.46], [-19.27, 2.99, 37.51], [-19.31, 2.88, 34.46], [-17.05, 0.65, 34.39], [-12.46, 0.73, 43.46], [-14.73, 3.01, 43.68], [-14.72, 3.01, 40.57], [-12.46, 0.73, 40.5], [-12.45, 0.74, 37.43], [-14.73, 3.02, 37.42], [-14.74, 3.06, 34.3], [-12.46, 0.75, 34.36]], "largest_force_eV_per_A": 0.027}, "notes_on_the_results": {"warnings": ["YSb has few states at its Fermi level, which its faces, strain or doping can therefore move, and it's calculated without spin–orbit coupling. On this k-mesh its slab shows a gap of 0.12 eV, within which that level is unsure, and the standard errors allow half of it.", "The calculated cell of GeSe differs in shape from its measured one by over 5%, so the fit and the strains may not be the real crystal's."]}, "run_times": ["structure search with the learned potential PET-MAD and D3 (160 atoms): 216 s on 16 vCPUs (AMD EPYC).", "r²SCAN+rVV10 potentials and edges of a bulk crystal in our DFT code (8 atoms): 7 s on 16 vCPUs (AMD EPYC).", "HSE06 band edges of a bulk crystal in our DFT code (8 atoms): 10 s on 16 vCPUs (AMD EPYC).", "r²SCAN+rVV10 relaxation of a slab in our DFT code, 3 runs (40 to 160 atoms): 22 to 944 s each on 16 vCPUs (AMD EPYC, Intel Xeon).", "r²SCAN+rVV10 single point of a slab in our DFT code, 2 runs (120 to 160 atoms): 176 to 260 s each on 60 vCPUs (AMD EPYC).", "r²SCAN+rVV10 single point of a slab in our DFT code (40 atoms): 30 s on 16 vCPUs (AMD EPYC)."]}